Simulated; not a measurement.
{"title": "Diffusion of Ru through W, by vacancies", "series": ["Guests in W, on the host's site", "Ru in elemental metals, on the host's site"], "method": "Plane-wave PAW DFT in our DFT code, in a neutral periodic cell of the ideal crystal, of fixed size, at 0 K, with no zero-point energy or spin–orbit coupling. The learned potential PET-OMat-S 1.0 proposed starting structures, and gives none of the values. r²SCAN relaxed them with quicker settings: a 2×2×2 k-mesh, a smearing of 0.2 eV, coarser grids, larger cores for a host's late metals, and plane waves that fade out around 390 eV. r²SCAN's energies are single points at those structures, on a 5×5×5 mesh (interpolated from a coarser one) with that cutoff at 450 eV and a search for lower electronic and magnetic states, and are extrapolated from a smearing of 0.1 eV to none. PBEsol, RPBE and optB86b-vdW gave single points on the coarse mesh, with spin only where r²SCAN has moments and with those structures stretched to each one's own lattice, and take r²SCAN's correction for the mesh.", "search": "The potential found 3 forms and tried 17 paths between them. r²SCAN then made 4 relaxations, screened the saddles that could matter by single points, and made 3 climbing-image elastic bands, from bent starts. No saddle's vibrations were calculated. The search allows one vacancy, within 5.0 Å of the guest, and at most one host atom on a wrong site, so it leaves out clusters of vacancies. This is diffusion through the perfect lattice, while in a real film grain boundaries are often much faster.", "definitions": "The migration barrier is the highest saddle of the lowest path found on which the guest can travel without end, over the defect's lowest form. The pair has to travel as a whole, so the vacancy must also get round the guest, or leave it and come back. A binding energy is positive where the two attract. The activation energies are the highest saddle over the lone guest on its site, with and without the cost of making the vacancy, and hold at low temperature while few guests are paired. But where a vacancy costs less than the binding energy, most guests on these sites are paired in equilibrium, so the one with equilibrium vacancies counts from the pair, and equals the migration barrier. Clusters aren't allowed for. A guest that prefers another sort of site has to pay that difference too. A removed host atom joins the host. A relaxation volume is by how much the defect would swell a free crystal, and directions are on the conventional cell's three axes.", "known_errors": "Against measurements, the main method's activation energies were 7% off on average (0.23 eV, and at worst 32% too low, for Pt in Pt) for self-diffusion in 9 metals, and 6% off on average (0.22 eV, and at worst 17% too high, for Al in Zr) for 14 solutes in Ni, W, Ti and Zr. Differences between guests in one host were off by 0.28 eV, which is 74% of their mean size, and 10 of the 11 over 0.3 eV had the right sign. That misses our mark for the differences. The barrier wasn't checked apart from the other terms. In tests, a final mesh 1.6 times as dense moved 9 barriers by 0.01 eV on average (0.4% of their size, and 0.03 eV at most), and 21 vacancies' formation energies by 0.03 eV on average (1.4% of their size, and 0.13 eV at most). Cells of twice the size moved 14 barriers by 0.09 eV on average (3.0% of their size, and 0.39 eV at most), and 12 vacancies' formation energies by 0.07 eV on average (2.3% of their size, and 0.29 eV at most). VASP in our DFT code's place moved 7 barriers by 0.01 eV on average (0.3% of their size, and 0.02 eV at most), and 4 vacancies' formation energies by 0.01 eV on average (0.3% of their size, and 0.02 eV at most). The search can miss a lower path or form. Of 53 routes that a test searched again, twice as hard and with other potentials, 4 ended with a saddle or a resting form over 0.1 eV lower, and 2 with one that much higher, by up to 23% of the barrier. Binding energies are less sure in proportion. The denser mesh moved 7 of them by 0.03 eV on average (9% of their size, and 0.06 eV at most), and the larger cells moved 10 by 0.04 eV (10%, and 0.14 eV at most).", "host": {"name": "W", "structure": "body-centred cubic", "space_group": "Im-3m (229)", "r²SCAN lattice constants, Å": [3.169, 3.169, 3.169], "r²SCAN bulk modulus, GPa": 319, "supercell": "108 sites, at least 13.44 Å from their images"}, "values": {"migration barrier, eV": {"r²SCAN": 1.79, "PBEsol": 1.67, "RPBE": 1.6, "optB86b-vdW": 1.64}, "vacancy's formation energy, eV": {"r²SCAN": 3.61, "PBEsol": 3.42, "RPBE": 3.24, "optB86b-vdW": 3.28}, "activation energy with equilibrium vacancies, eV": {"r²SCAN": 4.88, "PBEsol": 4.58, "RPBE": 4.35, "optB86b-vdW": 4.43}, "binding energy of the lowest pair, eV": {"r²SCAN": 0.52, "PBEsol": 0.5, "RPBE": 0.48, "optB86b-vdW": 0.49}, "activation energy at a fixed concentration of vacancies, eV": {"r²SCAN": 1.27, "PBEsol": 1.17, "RPBE": 1.11, "optB86b-vdW": 1.15}, "r²SCAN binding energy of a pair 4.48 Å apart, partly with the quicker settings, eV": 0.06, "the path's highest hop that moves the guest": {"in which": "the guest moves 2.78 Å", "its top over the lowest pair, eV": {"r²SCAN": 1.4, "PBEsol": 1.23, "RPBE": 1.19, "optB86b-vdW": 1.17}}, "directions": "That barrier is for travel in all three dimensions.", "agreement": "r²SCAN, PBEsol, RPBE and optB86b-vdW put the migration barrier from 1.60 to 1.79 eV, a spread of 11% of r²SCAN's value."}, "rates": {"about": "Each is log₁₀ of a rate in s⁻¹, as ν exp(−E/kT) with that functional's energy. ν is 2.6 THz, the frequency in a sine-shaped well of the limiting hop's r²SCAN height, length and mass. That leaves out the entropy and the number of equivalent hops, which can add two or more decades, and an error of 0.1 eV is 0.75 decades at 400 °C.", "one pair's passages over the highest saddle": {"100 °C": {"r²SCAN": -11.8, "PBEsol": -10.2, "RPBE": -9.1, "optB86b-vdW": -9.8}, "400 °C": {"r²SCAN": -1.0, "PBEsol": -0.1, "RPBE": 0.5, "optB86b-vdW": 0.1}, "800 °C": {"r²SCAN": 4.0, "PBEsol": 4.6, "RPBE": 4.9, "optB86b-vdW": 4.7}}, "one guest atom's, with equilibrium vacancies": {"100 °C": {"r²SCAN": -53.5, "PBEsol": -49.5, "RPBE": -46.4, "optB86b-vdW": -47.4}, "400 °C": {"r²SCAN": -24.1, "PBEsol": -21.9, "RPBE": -20.2, "optB86b-vdW": -20.8}, "800 °C": {"r²SCAN": -10.5, "PBEsol": -9.1, "RPBE": -8.0, "optB86b-vdW": -8.4}}}, "the lowest form, in r²SCAN": {"form": "The guest is on a site of W, 0.02 Å from its centre. Empty site: W (2.8 Å from the guest).", "guest's nearest atoms' distances, Å": {"W": [2.7, 2.73, 2.73, 2.73, 2.74, 2.74, 2.74, 3.13, 3.14, 3.14, 3.15, 3.15, 3.15]}, "guest's Bader charge, e": -0.7, "guest's Bader volume, Å³": 17.6, "guest's moment, μB": 0.0, "relaxation volume, Å³": -7.3, "atoms around the guest (x y z from it, Å)": "W 1.57 1.56 1.56; W -1.59 -1.60 1.54; W -1.59 1.54 -1.60; W -1.60 1.57 1.57; W 1.55 -1.59 -1.60; W 1.58 -1.61 1.57; W 1.58 1.57 -1.61; W -3.13 -0.03 -0.03; W 0.00 -0.01 3.14; W 0.00 3.14 -0.01; W -0.02 -3.15 -0.03; W -0.02 -0.03 -3.15; W 3.15 -0.01 -0.01"}, "the highest saddle, in r²SCAN": {"on a hop in which": "an atom of W moves 2.67 Å", "that atom's nearest atoms' distances, Å": {"W": [2.64, 2.64, 2.7, 2.7, 2.72, 3.24, 3.33, 3.33], "Ru": [2.65]}, "guest's nearest atoms' distances, Å": {"W": [2.65, 2.71, 2.72, 2.72, 2.72, 2.74, 2.81, 2.81, 3.11, 3.11, 3.11, 3.15, 3.15]}, "guest's Bader charge, e": -0.8, "guest's Bader volume, Å³": 16.9, "guest's moment, μB": 0.0, "relaxation volume, Å³": -6.9, "atoms around the guest (x y z from it, Å)": "W -2.47 -0.68 -0.68; W 1.54 1.58 1.58; W 1.52 -1.59 -1.59; W 1.53 1.58 -1.60; W 1.53 -1.60 1.58; W -1.66 1.54 1.54; W -1.62 1.64 -1.62; W -1.62 -1.62 1.64; W 3.11 0.00 0.00; W -0.09 -0.03 -3.11; W -0.09 -3.11 -0.03; W -0.05 3.15 0.00; W -0.05 0.00 3.15"}, "path": {"about": "Energies here are r²SCAN's with the quicker settings, over form A, which is the lowest with the final ones. These hops can be repeated without end, and each round advances the guest by 1.58 Å along [0 0 1] on average.", "forms": {"A": {"energy, eV": 0.0, "form": "The guest is on a site of W, 0.02 Å from its centre. Empty site: W (2.8 Å from the guest)."}, "B": {"energy, eV": 0.31, "form": "The guest is on a site of W, 0.04 Å from its centre. Empty site: W (3.1 Å from the guest)."}}, "hops": [{"from": "A", "to": "B", "in which": "an atom of W moves 2.67 Å", "top, eV": 1.78}, {"from": "B", "to": "A", "in which": "an atom of W moves 2.67 Å", "top, eV": 1.78}, {"from": "A", "to": "A", "in which": "the guest moves 2.78 Å", "top, eV": 1.36}]}, "run_times": ["r²SCAN relaxation of the perfect supercell, in our DFT code (108 atoms): 88 s on 16 vCPUs (AMD EPYC).", "r²SCAN single points at the full cutoff, on the fine mesh with a search for lower electronic states, and on the coarse mesh, in our DFT code, 4 runs (107 to 108 atoms): 497 to 897 s each on 32 vCPUs (AMD EPYC).", "single points in PBEsol, RPBE, optB86b-vdW, in our DFT code, 4 runs (107 to 108 atoms): 181 to 951 s each on 8 vCPUs (AMD EPYC, Intel Xeon).", "relaxations of a reference crystal or molecule in each functional, in our DFT code, 4 runs (1 to 2 atoms): 5 to 13 s each on 8 vCPUs (AMD EPYC).", "a search for forms and paths with the learned potential PET-OMat-S 1.0, which only proposes structures (107 atoms): 343 s on 8 vCPUs (AMD EPYC).", "a stretch of the search for the lowest path, which is many r²SCAN relaxations and elastic bands, in our DFT code, 2 runs (107 atoms): 4 to 3,132 s each on 16 vCPUs (AMD EPYC).", "r²SCAN single points at the full cutoff, on the fine mesh with a search for lower electronic states, and on the coarse mesh, in our DFT code, 2 runs (107 atoms): 911 to 1,185 s each on 16 vCPUs (AMD EPYC).", "a search for single sites' forms with the learned potential PET-OMat-S 1.0, which only proposes structures, 2 runs (107 to 108 atoms): 85 to 94 s each on 4 vCPUs (AMD EPYC).", "r²SCAN relaxations of one site, in our DFT code, 2 runs (107 to 108 atoms): 191 to 373 s each on 8 vCPUs (AMD EPYC)."]}